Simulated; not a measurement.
{"formula": "AgTeO4", "space_group": "Cccm", "property": "effective masses", "method": {"name": "r²SCAN without spin–orbit coupling or phonons, as the bare bands' conductivity masses, averaged over each edge's carriers at 300 K", "program": "The DFT code and BoltzTraP2 26.3.1", "known_error": "We have no test on magnets, whose masses depend strongly on the functional."}, "notes": ["A carrier's mass is the harmonic mean over directions.", "The distance to the next band is the least at one k-point, among the states within 0.1 eV of the edge.", "The moments are held in their order, which a real crystal may have lost at 300 K. Another order, even of nearly the same energy, can halve or double a heavy mass.", "Coordinates of k are in the reciprocal axes of the conventional cell.", "The remaining notes are on the crystal's structure and ground state.", "r²SCAN can choose the wrong magnetic order, or give one to a crystal that really has none."], "caution": "Some of these results are doubtful; see the notes after them.", "values": {"electron_mass_mₑ": 1.6, "electron_masses_by_direction_mₑ": {"along c": 0.67, "along b": 5.4, "along a": 5.8}, "electron_density_of_states_mass_mₑ": 4.8, "effective_density_of_conduction_states_at_300_K_per_cm3": 2.6e+20, "conduction_bottom_at": "near k = (0.24, 0.5, 0.5)", "distance_to_the_next_conduction_band_of_its_spin_eV": 2.13, "hole_mass_mₑ": 2.4, "hole_masses_by_direction_mₑ": {"along a": 1.8, "along c": 2.2, "along b": 3.8}, "hole_density_of_states_mass_mₑ": 3.8, "effective_density_of_valence_states_at_300_K_per_cm3": 1.9e+20, "valence_top_at": "zone-boundary point k = (0.5, 0.5, 0.5)", "distance_to_the_next_valence_band_of_its_spin_eV": 0.79}, "structure": {"cell": {"a": 5.388, "b": 10.87, "c": 5.956}, "sites": [["Ag", "4e", 0.25, 0.25, 0], ["Te", "4a", 0, 0, 0.25], ["O", "8h", 0, 0.1756, 0.25], ["O", "8l", 0.2402, 0.0056, 0]], "relaxed_in": "r²SCAN", "starting_structure": "a calculated one from the Alexandria database"}, "ground_state": {"method": "r²SCAN", "program": "dft", "energy_above_hull_meV_per_atom": 80, "magnetic_order": "antiferromagnetic"}, "notes_on_the_results": {"notes": ["The conduction band comes within 0.02 eV of its bottom at a point near k = (0.26, 0.49, 0.5) too.", "HSE06 puts the conduction bottom at zone-boundary point k = (0.5, 0.5, 0.5), so the electrons' masses may differ from these.", "The gap of these bands, 0.37 eV, is well under HSE06's, 1.75, so their edges may be other states than the real ones, or have other shapes.", "The remaining notes are on the crystal's structure and ground state.", "The crystal's relaxation began in space group P2/m with 12 atoms in the primitive cell, and ended within 0.03 Å of the higher symmetry of space group Cccm.", "The crystal lies 80 meV per atom above another structure of this formula, one built by analogy with a form of AgNpO₄, in space group P2_1/c.", "Without a U, the gap in r²SCAN of a compound with moments on an open d shell can be several times too narrow."]}, "run_times": {"this_property": ["r²SCAN single point with band energies, 6 runs (12 atoms, 240 k-points, spin-polarised): from 9 s (bands at 1 k-point) to 29 s (bands at 320 k-points) on 16 vCPUs (AMD EPYC), summing to 2.1 min.", "BoltzTraP2, band interpolation and Boltzmann transport (12 atoms, 4 bands, 611 irreducible k-points): 10 s on 4 vCPUs (AMD EPYC).", "Together these used 34 vCPU-minutes."]}}